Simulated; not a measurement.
{"subject": "Segregation of N to the coincidence interface of Cu(111) with Mo(110)", "series": ["Guests at the coincidence interface of Cu(111) with Mo(110), in which the guest changes", "N at the interfaces of Cu (fcc), in which the other material or the faces that meet changes"], "method": "Plane-wave PAW r²SCAN, at a cutoff of 510 eV, with no spin–orbit coupling, zero-point energy or entropy. The periodic cell has 184 sites and one guest for every 1.11 nm² of the interface, 8.8 Å from its images. Its size is fixed, and its second interface, whose atoms are held, is 12.6 Å away across the Cu. The learned potential PET-MAD proposed forms at the interface from 72 starts. r²SCAN relaxed 7 of those forms, mostly the likeliest to be lowest. The perfect crystal, in a cell of 108 sites, was searched likewise. The starts had the guest both on sites and in holes, and an atom that it replaces goes to the perfect crystal. A guest beside a vacancy wasn't tried, and a large one may lie lower there. Nor was it tried on the sites of the Mo or inside that, where it may lie lower. Relaxations ran to 0.015 eV/Å, looser than the program's default, on 3 k-points with a Gaussian smearing of 0.25 eV. Each energy is a single point on 24 k-points, at a smearing of 0.15 eV, with a search for lower electronic states, extrapolated to no smearing. In those the program solves a few k-points and interpolates to the rest, which isn't its default, and the search's trials take a coarser mesh. The other cells' meshes are about as dense. The other methods are such single points on r²SCAN's lowest structures, scaled to their own volume of Cu: PBEsol (480 eV, lengths × 0.9964) and RPBE (480 eV, lengths × 1.0269). Neighbours are an element's atoms up to 1.25 times as far as its nearest. A segregation energy is a form's energy less that of the guest's lowest form in the perfect crystal, so a negative one means that the interface binds it. Whether the guest would dissolve or precipitate isn't tested.", "known_errors": "In our tests on 6 cases at interfaces, twice the area moved the lowest segregation energy by 0.04 eV on average (8% of the mean size, and at most 0.11 eV), and the change in the work of separation by 0.07 eV on average (8% of the mean size, and at most 0.18 eV). Harder searches on other potentials found a form over 0.05 eV lower, in the bulk or at the interface, in none of 20 random cases, and on the faces in 4 of 20. None of those tests had a compound wire or SiO2. ", "lab_check": "Too few measurements could be compared to pass or fail our segregation energies at interfaces. Against the only one, a loosely measured enthalpy at Al's interface with Al₂O₃, r²SCAN bound the guest too weakly, by 57% of the measured size.", "clean_interface": {"method": "r²SCAN", "surface_cells_of_wire_and_partner": [10, 8], "angle_between_their_shortest_lattice_vectors_deg": 5.3, "wire_strain_percent": 0, "partner_principal_strains_percent": [0.3, -1.7], "wire_thickness_A": 12.6, "partner_thickness_A": 9.0, "wire_atoms_in_a_full_layer": 20, "wire_atoms_added_at_the_interface": 0, "wires_outer_layers": [{"atoms": 20, "spacing_from_the_partners_first_layer_A": 2.26}], "pairs_across_the_interface": {"Cu-Mo": {"shortest_A": 2.63, "within_3.43_A": {"pairs_per_nm2": 54.2, "mean_A": 2.83}}}, "work_of_separation_J_m2": 3.59, "work_of_parting_one_layer_within_the_wire_J_m2": 3.09, "found_by": "learned potentials' searches over translations and the number of the wire's atoms, with the lowest forms relaxed in r²SCAN. The orientation and termination were chosen, and the interface was kept sharp."}, "in_the_perfect_crystal": [{"form": "interstitial", "r²SCAN": {"nearest_site_of_the_clean_cell_A": 1.79, "guest_to_neighbours_A": {"Cu": [1.91, 1.91, 1.91, 1.91, 1.91, 1.91]}, "guest_Voronoi_volume_A3": 7.0, "largest_move_of_the_host_A": 0.13, "guest_Bader_charge_e": -1.26}}, {"form": "off its site, with one Cu site left empty 1.6 Å away", "r²SCAN": {"site_without_the_guest": {"neighbours": "12 Cu at a mean 2.53 Å", "Voronoi_volume_A3": 11.4}, "guest_off_that_site_A": 1.63, "guest_to_neighbours_A": {"Cu": [1.88, 1.89, 1.89, 1.89, 1.98]}, "guest_Voronoi_volume_A3": 9.6, "largest_move_of_the_host_A": 0.1, "guest_Bader_charge_e": -1.16, "above_the_lowest_eV": 0.8}}], "at_the_interface": [{"form": "interstitial, 1.2 Å from the plane, towards the Mo", "such_places_per_nm2": 1.81, "r²SCAN": {"nearest_site_of_the_clean_cell_A": 1.57, "guest_to_neighbours_A": {"Mo": [1.96, 1.96, 2.11, 2.13, 2.18], "Cu": [2.53, 2.99, 2.99]}, "guest_Voronoi_volume_A3": 9.6, "largest_move_of_the_host_A": 0.39, "guest_Bader_charge_e": -1.47, "segregation_energy_eV": -2.25}}, {"form": "interstitial, 1.2 Å from the plane, towards the Mo", "such_places_per_nm2": 1.81, "r²SCAN": {"nearest_site_of_the_clean_cell_A": 1.57, "guest_to_neighbours_A": {"Mo": [1.96, 1.96, 2.11, 2.12, 2.19], "Cu": [2.54, 3.02, 3.02]}, "guest_Voronoi_volume_A3": 9.6, "largest_move_of_the_host_A": 0.39, "guest_Bader_charge_e": -1.47, "segregation_energy_eV": -2.24}}, {"form": "interstitial, on the plane", "such_places_per_nm2": 1.81, "r²SCAN": {"nearest_site_of_the_clean_cell_A": 1.77, "guest_to_neighbours_A": {"Cu": [1.96, 1.96, 1.99], "Mo": [2.04, 2.05, 2.05]}, "guest_Voronoi_volume_A3": 8.2, "largest_move_of_the_host_A": 0.22, "guest_Bader_charge_e": -1.41, "segregation_energy_eV": -2.17}}, {"form": "interstitial, 1.2 Å from the plane, towards the Mo", "such_places_per_nm2": 3.61, "r²SCAN": {"nearest_site_of_the_clean_cell_A": 1.56, "guest_to_neighbours_A": {"Mo": [1.95, 1.95, 2.11, 2.15, 2.16]}, "guest_Voronoi_volume_A3": 9.7, "largest_move_of_the_host_A": 0.39, "guest_Bader_charge_e": -1.46, "segregation_energy_eV": -2.17}}, {"form": "interstitial, on the plane", "such_places_per_nm2": 1.81, "r²SCAN": {"nearest_site_of_the_clean_cell_A": 1.83, "guest_to_neighbours_A": {"Cu": [1.97, 1.97, 1.99], "Mo": [2.04, 2.05, 2.05]}, "guest_Voronoi_volume_A3": 8.3, "largest_move_of_the_host_A": 0.17, "guest_Bader_charge_e": -1.42, "segregation_energy_eV": -2.15}}, {"form": "interstitial, 0.3 Å from the plane, towards the Mo", "such_places_per_nm2": 3.61, "r²SCAN": {"nearest_site_of_the_clean_cell_A": 1.78, "guest_to_neighbours_A": {"Cu": [1.99, 1.99], "Mo": [2.0, 2.0, 2.29, 2.3]}, "guest_Voronoi_volume_A3": 9.0, "largest_move_of_the_host_A": 0.24, "guest_Bader_charge_e": -1.4, "segregation_energy_eV": -2.08}}], "lowest_form": {"segregation_energy_eV": {"r²SCAN": -2.25, "PBEsol": -2.38, "RPBE": -2.58}, "agreement": "The methods agree on the sign. In r²SCAN, PBEsol and RPBE the interface binds the guest. They span 0.33 eV, or 13% of the largest."}, "cohesion": {"method": "The cell is parted between its two materials by 13 Å of vacuum, with a dipole correction, and relaxed. The change in the work of separation is the guest's energy on the faces less that in its lowest form at the interface (Rice and Wang's measure), so a positive one strengthens it and a negative one embrittles it. This is ideal brittle parting, with no plasticity, and it matters only as far as the guest gathers there. r²SCAN relaxed 3 of the potential's forms on the faces. The two materials stay joined at the cell's second interface.", "lab_check": "This sort missed its lab check, of the sign of a guest's effect on adhesion. With the guest in the lowest form that counted on either face, r²SCAN (in some cases r²SCAN+rVV10) had the right sign in 12 of 13 cases where it lowers a measured adhesion, and in 6 of 11 where it raises one (3 of 11 before we found values on oxides' faces unsound, and stopped counting them). With the guest kept on the wire's face those were 9 of 13 and 9 of 11. Most of the measurements are loose, and a bare face can be far more reactive than a real one.", "doubts": ["Some of these results are doubtful; see the notes after them."], "with_the_guest_on_the_face_of_the_wire": {"form": "added, 1.1 Å beyond the outermost plane of the face of Cu", "r²SCAN": {"guest_to_neighbours_A": {"Cu": [1.82, 1.82, 1.82]}, "largest_move_of_the_host_A": 0.15, "guest_Bader_charge_e": -0.98, "change_in_work_function_eV": 0.18, "segregation_energy_eV": -0.68}, "change_in_work_of_separation_eV_per_guest": {"r²SCAN": 1.57, "PBEsol": 1.67, "RPBE": 1.9}, "at_this_coverage": {"r²SCAN": {"J_m2": 0.23, "percent_of_the_clean_work": 6.3}}, "agreement": "The methods agree on the sign. In r²SCAN, PBEsol and RPBE it raises the work of this parting, which isn't the easiest. They span 0.33 eV, or 17% of the largest."}, "with_the_guest_on_the_face_of_the_other_material": {"form": "added, 1.1 Å beyond the outermost plane of the face of Mo", "r²SCAN": {"guest_to_neighbours_A": {"Mo": [1.94, 1.94, 2.41, 2.42]}, "largest_move_of_the_host_A": 0.08, "guest_Bader_charge_e": -1.3, "change_in_work_function_eV": 0.06, "segregation_energy_eV": -3.8}, "change_in_work_of_separation_eV_per_guest": {"r²SCAN": -1.55, "PBEsol": -1.39, "RPBE": -1.12}, "at_this_coverage": {"r²SCAN": {"J_m2": -0.22, "percent_of_the_clean_work": -6.2}}, "agreement": "The methods agree on the sign. In r²SCAN, PBEsol and RPBE it lowers the work of separation of the interface. They span 0.43 eV, or 28% of the largest."}, "notes_on_the_results": {"doubts": ["The clean Cu parts more easily within itself, so this isn't where the joint would break, and its own atoms may also gain by staying on the other face."]}}, "structure": {"about": "The lowest form at the interface, relaxed in r²SCAN, in Å, from the guest outwards. The interface is normal to z.", "cell": [[0.0, 8.758, 0.0], [-12.641, 0.0, 0.0], [0.0, 0.836, 21.565]], "atoms": "N 0.00 0.00 0.00; Mo -1.95 0.08 -0.11; Mo 1.95 0.09 -0.11; Mo 0.00 0.05 2.11; Mo 0.00 -2.13 -0.02; Mo 0.00 2.18 -0.02; Cu -0.01 -0.85 -2.38; Cu 1.27 1.32 -2.36; Cu -1.28 1.32 -2.36; Mo 1.60 -2.13 2.15; Mo -1.60 -2.13 2.15; Mo 1.59 2.27 2.16; Mo -1.60 2.27 2.16; Cu 2.51 -1.04 -2.42; Cu -2.53 -1.04 -2.42; Mo 3.17 0.10 2.17; Mo -3.18 0.09 2.17; Mo -3.21 -2.14 -0.10; Mo 3.21 -2.13 -0.09; Mo -3.22 2.33 -0.08; Mo 3.23 2.34 -0.08; Cu -1.26 -3.07 -2.32; Cu 1.25 -3.08 -2.32; Cu 0.00 3.52 -2.28; Cu 3.76 1.02 -2.34; Cu -3.77 1.03 -2.35; Cu 1.27 -0.29 -4.43; Mo -1.56 -4.34 -0.08; Mo 1.56 -4.34 -0.08; Cu -1.28 -0.28 -4.43; Mo 1.58 0.07 4.41; Mo -1.58 0.07 4.41; Cu 0.00 1.91 -4.40; Mo -4.83 0.13 -0.06; Cu 2.51 3.38 -2.38; Mo 4.84 0.12 -0.05; Cu -2.52 3.39 -2.38; Mo 0.00 -2.12 4.38; Mo 0.00 4.43 2.14; Mo 0.00 2.24 4.39; Cu 0.00 -2.47 -4.41; Cu 2.56 1.85 -4.43; Cu -2.57 1.85 -4.44; Cu 3.77 -3.35 -2.38; Cu -3.78 -3.34 -2.39; Mo 4.74 -2.08 2.16; Mo -4.75 -2.08 2.16; Cu 5.04 -1.26 -2.31; Cu -5.04 -1.25 -2.32; Mo 4.74 2.31 2.16; Mo -4.75 2.31 2.16; Cu 2.54 -2.54 -4.44; Cu -2.55 -2.54 -4.44; Mo 3.16 -4.29 2.15; Mo -3.17 -4.29 2.15; Mo 3.15 -2.10 4.40; Mo -3.16 -2.10 4.40; Cu 3.82 -0.39 -4.44; Mo 3.15 2.29 4.40; Cu -3.83 -0.39 -4.45; Mo -3.16 2.29 4.40; Cu 1.26 4.08 -4.40; Cu -1.27 4.08 -4.40; Cu 5.02 3.12 -2.33; Cu -5.03 3.12 -2.33; Mo -4.76 -4.25 -0.07; Mo 4.77 -4.25 -0.07; Mo 1.57 4.45 4.40; Mo -1.58 4.45 4.39; Mo 4.74 0.12 4.41; Mo -4.74 0.12 4.41; Cu 0.00 0.40 -6.47; Mo -0.01 0.03 6.61; Mo -6.32 -2.07 -0.06; Mo 6.32 0.12 2.18; Mo -6.32 2.35 -0.07; Cu 6.32 0.90 -2.30; Cu 1.26 -1.79 -6.47; Cu -1.27 -1.79 -6.47; Cu 5.07 1.76 -4.42; Cu -5.08 1.76 -4.42; Cu 2.53 0.38 -6.48; Cu -2.54 0.38 -6.48; Cu 1.26 2.58 -6.46; Cu -1.27 2.58 -6.46; Cu 3.81 3.99 -4.45; Cu -3.82 3.99 -4.45; Mo 1.57 -2.14 6.62; Mo -1.59 -2.14 6.62; Mo 1.57 2.24 6.62; Mo -1.59 2.24 6.62; Cu 5.07 -2.61 -4.43; Cu -5.08 -2.61 -4.43; Mo 3.15 0.10 6.62; Mo -3.17 0.10 6.62; Cu 6.32 -3.49 -2.30; Cu 0.00 -3.98 -6.45; Cu 6.32 -0.44 -4.41; Cu 3.80 -1.83 -6.50; Cu -3.81 -1.83 -6.50; Mo 4.73 4.50 4.40; Mo -4.74 4.50 4.40; Mo 6.32 -4.26 2.17; Mo -0.01 4.41 6.61; Cu 3.80 2.55 -6.50; Cu -3.81 2.55 -6.50; Mo 6.32 -2.06 4.39; Cu 2.53 -4.00 -6.48; Cu -2.54 -4.00 -6.48; Mo 6.32 2.32 4.40; Cu 5.06 0.35 -6.51; Cu -5.07 0.35 -6.51; Mo 4.73 -2.05 6.60; Mo -4.75 -2.05 6.60; Mo 4.73 2.33 6.60; Mo -4.75 2.33 6.60; Cu -0.01 -1.05 -8.52; Mo 3.15 4.48 6.62; Mo -3.17 4.48 6.62; Cu 6.32 3.94 -4.42; Cu 1.25 1.13 -8.52; Cu -1.27 1.13 -8.52; Cu 2.51 -1.07 -8.54; Cu -0.01 1.44 8.85; Cu -2.53 -1.07 -8.54; Cu 1.26 -0.80 8.88; Cu -1.29 -0.80 8.88; Mo 6.31 0.15 6.58; Cu -0.01 3.32 -8.52; Cu 5.06 -4.03 -6.51; Cu -5.07 -4.03 -6.51; Cu 1.25 -3.25 -8.52; Cu -1.27 -3.25 -8.52; Cu 6.31 -1.85 -6.51; Cu -0.01 -2.94 8.85; Cu 2.52 1.27 8.92; Cu -2.54 1.27 8.92; Cu 6.31 2.53 -6.50; Cu 3.78 1.09 -8.56; Cu -3.80 1.10 -8.56; Cu 2.51 3.31 -8.53; Cu -2.53 3.31 -8.54; Cu 1.26 3.58 8.88; Cu -1.29 3.58 8.88; Cu 3.77 -1.08 8.90; Cu -3.79 -1.08 8.90; Cu 2.52 -3.11 8.92; Cu -2.54 -3.11 8.92; Cu 3.78 -3.28 -8.56; Cu -3.80 -3.28 -8.56; Cu 5.05 -1.11 -8.58; Cu -5.07 -1.11 -8.58; Mo 6.31 4.53 6.58; Cu 5.03 0.97 8.84; Cu 3.77 3.30 8.90; Cu -5.05 0.97 8.84; Cu -3.79 3.30 8.90; Cu 5.05 3.27 -8.58; Cu -5.07 3.27 -8.58; Cu 1.24 -0.29 -10.59; Cu -1.26 -0.29 -10.59; Cu 6.31 1.07 -8.59; Cu 5.03 -3.40 8.84; Cu -5.05 -3.40 8.84; Cu -0.01 1.92 -10.60; Cu -0.01 -2.46 -10.60; Cu 6.31 -1.27 8.80; Cu 2.49 1.87 -10.59; Cu -2.51 1.87 -10.59; Cu 6.31 -3.31 -8.58; Cu 2.49 -2.51 -10.59; Cu -2.51 -2.51 -10.59; Cu 3.77 -0.38 -10.61; Cu 6.31 3.11 8.80; Cu -3.79 -0.38 -10.61; Cu 1.24 -4.67 -10.59; Cu -1.26 -4.67 -10.59; Cu 5.04 1.77 -10.64; Cu -5.06 1.77 -10.64; Cu 5.04 -2.61 -10.64; Cu -5.06 -2.61 -10.64; Cu 3.77 -4.76 -10.61; Cu -3.79 -4.76 -10.61; Cu 6.31 -0.44 -10.66; Cu 6.31 3.94 -10.66"}, "run_times": ["relaxations with the learned potential PET-MAD, which propose the guest's sites, 4 runs (108 to 184 atoms): 170 to 499 s each on 16 vCPUs (AMD EPYC, Intel Xeon).", "r²SCAN relaxation, 3 runs (108 to 109 atoms): 95 to 154 s each on 8 vCPUs (AMD EPYC).", "r²SCAN single point, with a search for lower electronic states, in the DFT code (108 atoms): 36 s on one H200.", "r²SCAN single point, with a search for lower electronic states, in the DFT code, 2 runs (108 to 109 atoms): 411 to 414 s each on 16 vCPUs (AMD EPYC).", "PBEsol stresses of the perfect crystal, for its lattice, in the DFT code (1 atoms): 4 s on 16 vCPUs (AMD EPYC).", "PBEsol single point, with a search for lower electronic states, in the DFT code, 2 runs (108 to 109 atoms): 22 to 26 s each on one H200.", "RPBE stresses of the perfect crystal, for its lattice, in the DFT code (1 atoms): 5 s on 16 vCPUs (AMD EPYC).", "RPBE single point, with a search for lower electronic states, in the DFT code (109 atoms): 30 s on one H200.", "RPBE single point, with a search for lower electronic states, in the DFT code, 6 runs (108 to 185 atoms): 30 to 47 s each on one H100.", "r²SCAN relaxation, 4 runs (184 to 185 atoms): 287 to 834 s each on 16 vCPUs (AMD EPYC).", "r²SCAN relaxation, 10 runs (184 to 185 atoms): 14 to 22 s each on one H100.", "r²SCAN single point, with a search for lower electronic states, in the DFT code (184 atoms): 1,388 s on 32 vCPUs (AMD EPYC 9755).", "r²SCAN single point, with a search for lower electronic states, in the DFT code, 9 runs (184 to 185 atoms): 63 to 110 s each on one H100.", "PBEsol single point, with a search for lower electronic states, in the DFT code, 5 runs (184 to 185 atoms): 32 to 44 s each on one H100."]}